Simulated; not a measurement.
{"formula": "SrCu2GaAl", "space_group": "Imm2", "property": "Bader charges", "method": {"name": "r²SCAN, with Bader's analysis of the density", "program": "our DFT code", "known_error": "In our tests on over 100 crystals, our DFT code's and VASP's mean charges of an element differed by 0.01 e in the median, and by about 0.3 e at most, in perchlorates, where our DFT code's match a calculation with all the electrons."}, "notes": ["Sites are numbered by element in the order of the structure's list, and are given only where an element's atoms differ by 0.05 e or more.", "A Bader charge is not an oxidation state: in a salt it's usually smaller, and in an alloy it also counts how the atoms share the space.", "Our own script averages the atoms' charges, and gives any maximum of the density on a bond between two like atoms of a non-metal or metalloid to those atoms.", "Electrons between the atoms, as in an electride, count as an atom's unless the density has a maximum there."], "values": {"mean_charges_e": {"Sr": 1.36, "Cu": -0.69, "Ga": -1.02, "Al": 1.04}, "charges_of_unlike_sites_e": {"Cu1": -1.04, "Cu2": -0.35}, "mean_basin_volumes_Å3": {"Sr": 18.5, "Cu": 19.7, "Ga": 24.4, "Al": 13.0}}, "structure": {"cell": {"a": 4.284, "b": 4.322, "c": 10.309}, "sites": [["Sr", "2a", 0, 0, 0], ["Cu", "2a", 0, 0, 0.3751], ["Cu", "2b", 0, 0.5, 0.2465], ["Ga", "2a", 0, 0, 0.6201], ["Al", "2b", 0, 0.5, 0.7554]], "relaxed_in": "r²SCAN", "starting_structure": "a calculated one from the Alexandria database"}, "ground_state": {"method": "r²SCAN", "program": "our DFT code", "energy_above_hull_meV_per_atom": 123, "magnetic_order": "none"}, "run_times": {"this_property": ["Our DFT code, r²SCAN single point with Bader charges (5 atoms, 960 k-points): 61 s on 4 vCPUs (Intel Xeon)."]}}